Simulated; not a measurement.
{"formula": "NaCrGe2O6", "space_group": "C2/c", "property": "effective masses", "method": {"name": "r²SCAN+U without spin–orbit coupling or phonons, as the bare bands' conductivity masses, averaged over each edge's carriers at 300 K", "program": "The DFT code and BoltzTraP2 26.3.1"}, "notes": ["A carrier's mass is the harmonic mean over directions.", "The distance to the next band is the least at one k-point, among the states within 0.1 eV of the edge.", "A density-of-states mass is that of one band with both spins which would hold as many carriers.", "The moments are held in their order, which a real crystal may have lost at 300 K. Another order, even of nearly the same energy, can halve or double a heavy mass.", "These masses can depend strongly on the U, and with the same U two codes differed by a quarter in one of our tests. Real carriers in such a crystal may hop as small polarons, which are left out.", "Coordinates of k are in the reciprocal axes of the conventional cell.", "The remaining notes are on the crystal's structure and ground state.", "In our tests on oxides, the gap in r²SCAN with a U missed measured ones by 0.5 eV on average, and was about as often too wide as too narrow.", "r²SCAN+U can choose the wrong magnetic order, or give one to a crystal that really has none."], "caution": "Some of these results are doubtful; see the notes after them.", "values": {"electron_mass_mₑ": 2.2, "electron_masses_by_direction_mₑ": {"at 7° from a": 1.5, "along b": 2.1, "at 7° from the normal to the ab plane": 4.5}, "electron_density_of_states_mass_mₑ": 2.2, "effective_density_of_conduction_states_at_300_K_per_cm3": 8e+19, "conduction_bottom_at": "near k = (0.01, 0, 0.39)", "distance_to_the_next_conduction_band_of_its_spin_eV": 0.0, "distance_to_the_conduction_bottom_of_the_other_spin_eV": 0.5, "hole_mass_mₑ": 7.0, "hole_masses_by_direction_mₑ": {"along b": 4.0, "at 23° from the normal to the ab plane": 9.7, "along [10−1]": 13}, "hole_density_of_states_mass_mₑ": 5.5, "effective_density_of_valence_states_at_300_K_per_cm3": 3.3e+20, "valence_top_at": "zone-boundary point k = (0.5, 0.5, 0)", "distance_to_the_next_valence_band_of_its_spin_eV": 0.02, "distance_to_the_valence_top_of_the_other_spin_eV": 0.94}, "structure": {"cell": {"a": 9.94, "b": 8.828, "c": 5.461, "beta": 107.35}, "sites": [["Na", "4e", 0, 0.1955, 0.25], ["Cr", "4e", 0, 0.588, 0.25], ["Ge", "8f", 0.2097, 0.0967, 0.772], ["O", "8f", 0.1055, 0.4176, 0.1285], ["O", "8f", 0.1369, 0.0167, 0.9975], ["O", "8f", 0.1394, 0.2739, 0.6849]], "relaxed_in": "r²SCAN+U (U = 1 eV on Cr)", "starting_structure": "a measured one from the Crystallography Open Database"}, "ground_state": {"method": "r²SCAN+U", "program": "dft", "energy_above_hull_meV_per_atom": 0, "magnetic_order": "ferromagnetic", "kind_of_order_is_decided_in_this_method": false}, "notes_on_the_results": {"notes": ["The remaining notes are on the crystal's structure and ground state.", "The magnetic order is undecided, since the lowest states are too close to rank with confidence.", "The gap depends on the order: in r²SCAN+U and on the same k-points, another state, with opposed spins and no net moment, has a gap that is 0.12 eV wider."], "on_the_method": {"known_error": "We have no test on magnets or on bands as narrow as its holes', whose masses depend strongly on the functional and the U, and whose real carriers often hop as small polarons."}}, "run_times": {"this_property": ["r²SCAN+U single point with band energies, 6 runs (20 atoms, 240 k-points, spin-polarised): from 13 s (bands at 1 k-point) to 75 s (bands at 320 k-points) on 16 vCPUs (AMD EPYC), summing to 5.1 min.", "BoltzTraP2, band interpolation and Boltzmann transport (20 atoms, 11 bands, 594 irreducible k-points): 9 s on 4 vCPUs (AMD EPYC).", "Together these used 82 vCPU-minutes."]}}